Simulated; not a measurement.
{"formula": "Ba2Ru2Si2C", "space_group": "C2/m", "property": "band gap", "method": {"name": "HSE06, without phonons or spin–orbit coupling", "program": "dft", "known_error": "In our tests HSE06 closed several narrow gaps, of up to 0.3 eV, and an optical one of 0.75 eV. A zero can also be false where the real crystal has a lower symmetry."}, "values": {"band_gap_eV": 0.0}, "structure": {"cell": {"a": 11.604, "b": 4.19, "c": 7.835, "beta": 124.46}, "sites": [["Ba", "4i", 0.4396, 0, 0.6796], ["Ru", "4i", 0.1821, 0, 0.0661], ["Si", "4i", 0.2093, 0, 0.7866], ["C", "2a", 0, 0, 0]], "relaxed_in": "r²SCAN", "starting_structure": "a calculated one from the Alexandria database"}, "ground_state": {"method": "r²SCAN", "program": "dft", "energy_above_hull_meV_per_atom": 58, "band_gap_eV": 0.0, "magnetic_order": "none"}, "run_times": {"this_property": ["HSE06 single point with band energies (7 atoms, 108 k-points, bands at 7 k-points): 19 s on 16 vCPUs (AMD EPYC)."]}}